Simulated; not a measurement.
{"formula": "Y3Co3Si7", "space_group": "Amm2", "property": "Bader charges", "method": {"name": "r²SCAN, with Bader's analysis of the density", "program": "our DFT code", "known_error": "In our tests on over 100 crystals, our DFT code's and VASP's mean charges of an element differed by 0.01 e in the median, and by about 0.3 e at most, in perchlorates, where our DFT code's match a calculation with all the electrons."}, "notes": ["Sites are numbered by element in the order of the structure's list, and are given only where an element's atoms differ by 0.05 e or more.", "A Bader charge is not an oxidation state: in a salt it's usually smaller, and in an alloy it also counts how the atoms share the space.", "Our own script averages the atoms' charges, and gives any maximum of the density on a bond between two like atoms of a non-metal or metalloid to those atoms.", "Electrons between the atoms, as in an electride, count as an atom's unless the density has a maximum there.", "The remaining notes are on the crystal's structure and ground state.", "r²SCAN puts the magnetic metals Cr, Fe and Co too low in energy beside many of their compounds, so one that has been made can seem unstable, most of all where that element is among its competing phases."], "structure": {"cell": {"a": 4.023, "b": 3.981, "c": 25.696}, "sites": [["Y", "2a", 0, 0, 0], ["Y", "2a", 0, 0, 0.3686], ["Y", "2b", 0.5, 0, 0.6833], ["Co", "2a", 0, 0, 0.1323], ["Co", "2b", 0.5, 0, 0.5453], ["Co", "2b", 0.5, 0, 0.8165], ["Si", "2a", 0, 0, 0.2156], ["Si", "2a", 0, 0, 0.5895], ["Si", "2a", 0, 0, 0.7774], ["Si", "2b", 0.5, 0, 0.0897], ["Si", "2b", 0.5, 0, 0.2771], ["Si", "2b", 0.5, 0, 0.4594], ["Si", "2b", 0.5, 0, 0.9046]], "relaxed_in": "r²SCAN", "starting_structure": "a calculated one, made by putting other elements into a structure from the Materials Project or the Crystallography Open Database and relaxing it with the learned potential PET-OMat"}, "values": {"mean_charges_e": {"Y": 1.7, "Co": -1.09, "Si": -0.26}, "charges_of_unlike_sites_e": {"Co1": -1.17, "Co2": -1.01, "Co3": -1.08, "Si1": -0.46, "Si2": 0.12, "Si3": -0.01, "Si4": 0.12, "Si5": 0.01, "Si6": -0.78, "Si7": -0.84}, "mean_basin_volumes_Å3": {"Y": 14.5, "Co": 15.2, "Si": 16.7}}, "ground_state": {"method": "r²SCAN", "program": "our DFT code", "energy_above_hull_meV_per_atom": 10, "magnetic_order": "none"}, "run_times": {"this_property": ["Our DFT code, r²SCAN single point with Bader charges (13 atoms, 560 k-points): 23 s on 16 vCPUs (AMD EPYC)."]}}